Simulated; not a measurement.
{"series": "Ions by the loss of H from IrOₙH2, in the gas", "what_changes": "the number of O ligands, n", "about": "These values are gathered from the members' own records, and the series may have further members that aren't given here. A pair of members is compared in the methods that have both. The methods disagree on it if two put it in opposite orders, each by more than any stated margin, and it's otherwise too close to tell if one is within that margin. Signs are counted likewise. A percentage is null where the mean size is within the margin. Agreement between methods doesn't show that they're right.", "quantities": [{"quantity": "the threshold at 0 K of dissociative attachment, with the electron on what is lost, in eV", "methods_and_checks": ["A threshold is the least energy that an electron has to bring for the parts at rest, with no barrier or resonance calculated, and a negative one means that the step gives out energy. Single points in PySCF, in a triple-zeta basis with diffuse functions (quadruple zeta for CCSD(T)), on ωB97X-D3(BJ) structures, with a shared spin–orbit shift and, unless the value is vertical, zero-point energy. A member may never have been made. Each ion has the lowest form that any start reached. Other isomers weren't searched for, and may lie lower. Thresholds of attachment aren't checked against measurements."], "members": [{"member": "e⁻ + IrH2 → IrH + H⁻", "ωB97M-V": 2.26, "PBE0-D3(BJ)": 2.4, "r²SCAN-D4": 2.44, "B2GP-PLYP-D3(BJ)": 2.49, "CCSD(T)": 2.38}, {"member": "e⁻ + Ir(O)H2 → Ir(O)H + H⁻", "ωB97M-V": 2.19, "PBE0-D3(BJ)": 2.27, "r²SCAN-D4": 2.25, "B2GP-PLYP-D3(BJ)": 2.34, "CCSD(T)": 2.19}, {"member": "e⁻ + IrO2H2 → IrO2H + H⁻", "ωB97M-V": 1.08, "PBE0-D3(BJ)": 1.31, "r²SCAN-D4": 1.35, "B2GP-PLYP-D3(BJ)": 1.07, "CCSD(T)": 0.95}], "agreement": {"margin": 0.05, "all methods": {"on_each_member's_sign": {"agree": 3, "disagree": 0}, "on_each_pair's_order": {"agree": 3, "disagree": 0}}, "PBE0-D3(BJ) against ωB97M-V": {"on_each_member's_sign": {"agree": 3, "disagree": 0}, "on_each_pair's_order": {"agree": 3, "disagree": 0}, "mean_difference": 0.15, "mean_absolute_difference_as_percent_of_the_mean_size": 8.1, "mean_absolute_difference_in_changes_between_members_as_percent_of_their_mean_size": 12.7}, "r²SCAN-D4 against ωB97M-V": {"on_each_member's_sign": {"agree": 3, "disagree": 0}, "on_each_pair's_order": {"agree": 3, "disagree": 0}, "mean_difference": 0.17, "mean_absolute_difference_as_percent_of_the_mean_size": 9.2, "mean_absolute_difference_in_changes_between_members_as_percent_of_their_mean_size": 17.8}, "B2GP-PLYP-D3(BJ) against ωB97M-V": {"on_each_member's_sign": {"agree": 3, "disagree": 0}, "on_each_pair's_order": {"agree": 3, "disagree": 0}, "mean_difference": 0.123, "mean_absolute_difference_as_percent_of_the_mean_size": 7.1, "mean_absolute_difference_in_changes_between_members_as_percent_of_their_mean_size": 20.3}, "CCSD(T) against ωB97M-V": {"on_each_member's_sign": {"agree": 3, "disagree": 0}, "on_each_pair's_order": {"agree": 3, "disagree": 0}, "mean_difference": -0.00333, "mean_absolute_difference_as_percent_of_the_mean_size": 4.5, "mean_absolute_difference_in_changes_between_members_as_percent_of_their_mean_size": 21.2}}}, {"quantity": "the threshold at 0 K of dissociative ionisation, in eV", "methods_and_checks": ["A threshold is the least energy that an electron has to bring for the parts at rest, with no barrier or resonance calculated, and a negative one means that the step gives out energy. Single points in PySCF, in a triple-zeta basis with diffuse functions (quadruple zeta for CCSD(T)), on ωB97X-D3(BJ) structures, with a shared spin–orbit shift and, unless the value is vertical, zero-point energy. A member may never have been made. Each ion has the lowest form that any start reached. Other isomers weren't searched for, and may lie lower. The check that follows covers only the members that are marked as within it. On 16 measured thresholds of dissociative ionisation (of halomethanes, three hydrides and three carbonyls), ωB97M-V is off by a mean of 0.25 eV (2.1%), which passes the limit of 3% that was set beforehand, as do its trends."], "members": [{"member": "e⁻ + IrH2 → IrH⁺ + H + 2 e⁻", "ωB97M-V": 11.83, "PBE0-D3(BJ)": 11.8, "r²SCAN-D4": 11.95, "B2GP-PLYP-D3(BJ)": 11.82, "CCSD(T)": 11.84}, {"member": "e⁻ + Ir(O)H2 → Ir(O)H⁺ + H + 2 e⁻", "ωB97M-V": 12.3, "PBE0-D3(BJ)": 12.15, "r²SCAN-D4": 12.28, "B2GP-PLYP-D3(BJ)": 12.32, "CCSD(T)": 12.28}, {"member": "e⁻ + IrO2H2 → IrO2H⁺ + H + 2 e⁻", "ωB97M-V": 12.8, "PBE0-D3(BJ)": 12.72, "r²SCAN-D4": 12.69, "B2GP-PLYP-D3(BJ)": 12.49, "CCSD(T)": 12.52}], "agreement": {"margin": 0.05, "all methods": {"on_each_member's_sign": {"agree": 3, "disagree": 0}, "on_each_pair's_order": {"agree": 3, "disagree": 0}}, "PBE0-D3(BJ) against ωB97M-V": {"on_each_member's_sign": {"agree": 3, "disagree": 0}, "on_each_pair's_order": {"agree": 3, "disagree": 0}, "mean_difference": -0.0867, "mean_absolute_difference_as_percent_of_the_mean_size": 0.7, "mean_absolute_difference_in_changes_between_members_as_percent_of_their_mean_size": 12.4}, "r²SCAN-D4 against ωB97M-V": {"on_each_member's_sign": {"agree": 3, "disagree": 0}, "on_each_pair's_order": {"agree": 3, "disagree": 0}, "mean_difference": -0.00333, "mean_absolute_difference_as_percent_of_the_mean_size": 0.7, "mean_absolute_difference_in_changes_between_members_as_percent_of_their_mean_size": 23.7}, "B2GP-PLYP-D3(BJ) against ωB97M-V": {"on_each_member's_sign": {"agree": 3, "disagree": 0}, "on_each_pair's_order": {"agree": 3, "disagree": 0}, "mean_difference": -0.1, "mean_absolute_difference_as_percent_of_the_mean_size": 0.9, "mean_absolute_difference_in_changes_between_members_as_percent_of_their_mean_size": 34.0}, "CCSD(T) against ωB97M-V": {"on_each_member's_sign": {"agree": 3, "disagree": 0}, "on_each_pair's_order": {"agree": 3, "disagree": 0}, "mean_difference": -0.0967, "mean_absolute_difference_as_percent_of_the_mean_size": 0.8, "mean_absolute_difference_in_changes_between_members_as_percent_of_their_mean_size": 29.9}}}, {"quantity": "the threshold at 0 K of dissociative attachment, with the electron on what remains, in eV", "methods_and_checks": ["A threshold is the least energy that an electron has to bring for the parts at rest, with no barrier or resonance calculated, and a negative one means that the step gives out energy. Single points in PySCF, in a triple-zeta basis with diffuse functions (quadruple zeta for CCSD(T)), on ωB97X-D3(BJ) structures, with a shared spin–orbit shift and, unless the value is vertical, zero-point energy. A member may never have been made. Each ion has the lowest form that any start reached. Other isomers weren't searched for, and may lie lower. Thresholds of attachment aren't checked against measurements."], "members": [{"member": "e⁻ + IrH2 → IrH⁻ + H", "note": "In the reference determinant of B2GP-PLYP-D3(BJ), IrH⁻ is a mixture of spins (⟨S²⟩ is 1.06, against 0.75 for a pure doublet), which makes B2GP-PLYP-D3(BJ) less sure.", "ωB97M-V": 1.89, "PBE0-D3(BJ)": 1.8, "r²SCAN-D4": 1.82, "B2GP-PLYP-D3(BJ)": 1.82, "CCSD(T)": 1.68}, {"member": "e⁻ + Ir(O)H2 → Ir(O)H⁻ + H", "ωB97M-V": 0.88, "PBE0-D3(BJ)": 0.87, "r²SCAN-D4": 0.95, "B2GP-PLYP-D3(BJ)": 0.8, "CCSD(T)": 0.77}, {"member": "e⁻ + IrO2H2 → IrO2H⁻ + H", "ωB97M-V": -0.17, "PBE0-D3(BJ)": -0.05, "r²SCAN-D4": 0.18, "B2GP-PLYP-D3(BJ)": -0.08, "CCSD(T)": -0.08}], "agreement": {"margin": 0.05, "all methods": {"on_each_member's_sign": {"agree": 2, "disagree": 1}, "on_each_pair's_order": {"agree": 3, "disagree": 0}}, "PBE0-D3(BJ) against ωB97M-V": {"on_each_member's_sign": {"agree": 2, "disagree": 0, "too_close_to_tell": 1}, "on_each_pair's_order": {"agree": 3, "disagree": 0}, "mean_difference": 0.00667, "mean_absolute_difference_as_percent_of_the_mean_size": 7.5, "mean_absolute_difference_in_changes_between_members_as_percent_of_their_mean_size": 10.2}, "r²SCAN-D4 against ωB97M-V": {"on_each_member's_sign": {"agree": 2, "disagree": 1}, "on_each_pair's_order": {"agree": 3, "disagree": 0}, "mean_difference": 0.117, "mean_absolute_difference_as_percent_of_the_mean_size": 16.7, "mean_absolute_difference_in_changes_between_members_as_percent_of_their_mean_size": 20.4}, "B2GP-PLYP-D3(BJ) against ωB97M-V": {"on_each_member's_sign": {"agree": 3, "disagree": 0}, "on_each_pair's_order": {"agree": 3, "disagree": 0}, "mean_difference": -0.02, "mean_absolute_difference_as_percent_of_the_mean_size": 8.2, "mean_absolute_difference_in_changes_between_members_as_percent_of_their_mean_size": 8.3}, "CCSD(T) against ωB97M-V": {"on_each_member's_sign": {"agree": 3, "disagree": 0}, "on_each_pair's_order": {"agree": 3, "disagree": 0}, "mean_difference": -0.0767, "mean_absolute_difference_as_percent_of_the_mean_size": 13.9, "mean_absolute_difference_in_changes_between_members_as_percent_of_their_mean_size": 14.6}}}]}